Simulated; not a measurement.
{"formula": "Ni3Sn4", "space_group": "C2/m", "property": "the elastic constants, and the bulk, shear and Young's moduli", "method": {"name": "small strains, starting from the crystal as relaxed in r²SCAN", "program": "VASP 6.6.1", "run_in": "r²SCAN", "as_run": ["VASP strained the relaxed crystal, in r²SCAN."], "in_general": "The cell is strained slightly along each independent direction, its atoms are relaxed, and the elastic constants are read from the stresses, in the ground state's own method and magnetic order. The moduli are Hill's means for a dense polycrystal at 0 K. They say how a perfect crystal gives at first, and nothing of when it yields or breaks. Our DFT code, VASP or ABINIT gives the forces and stresses, and our own scripts fit the constants to them. Outside our DFT code they also relax the atoms, and they correct VASP's stress for its cutoff."}, "notes": ["VASP strained the relaxed crystal, in r²SCAN."], "values": {"bulk_modulus_in_GPa": 112, "shear_modulus_in_GPa": 55, "Young's_modulus_in_GPa": 142}, "structure": {"cell": {"a": 12.161, "b": 4.064, "c": 5.209, "beta": 105.2}, "sites": [["Ni", "2a", 0, 0, 0], ["Ni", "4i", 0.2153, 0, 0.3362], ["Sn", "4i", 0.1723, 0, 0.8123], ["Sn", "4i", 0.4277, 0, 0.6865]], "relaxed_in": "r²SCAN", "starting_structure": "a measured one from the Crystallography Open Database"}, "notes_on_the_results": {"notes": ["Elastic constants in GPa (atoms relaxed under strains of about 2%, x along a and y in the plane of a and b): C₁₁ = 201, C₁₂ = 71.2, C₁₃ = 70.8, C₂₂ = 173, C₂₃ = 87.3, C₃₃ = 185, C₄₄ = 68.0, C₅₅ = 57.3, C₆₆ = 50.2, C₁₅ = −25.8, C₂₅ = 6.4, C₃₅ = −8.2, C₄₆ = 9.4.", "A polycrystal, by Hill's mean: bulk modulus 112 GPa, shear modulus 55.2 GPa, Young's modulus 142 GPa, Poisson's ratio 0.29."]}, "run_times": {"this_calculation": ["The learned potential PET-OMat, finite-difference Hessian to precondition DFT's relaxation, 8 runs (7 atoms): 7 to 8 s each on 4 vCPUs (AMD EPYC), summing to 62 s.", "VASP, r²SCAN relaxation in a fixed cell for the elastic constants, 8 runs (7 atoms, 3,757 k-points): from 66 min to 5.1 h (both of those: 3 steps) on 32 vCPUs, summing to 22 h.", "Together these used 698 vCPU-hours."]}}